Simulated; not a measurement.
{"formula": "Ta2WTe6", "space_group": "C2/m", "property": "one free layer's structure and bands, and the energy to peel it off the crystal", "method": {"name": "r²SCAN+rVV10", "program": "dft", "known_error": "In our tests its exfoliation energies lay within the wide scatter of measurements for three crystals and 35% under the one measurement for a fourth, and of gapless layers only graphene has been compared, whose work function it put 0.3 eV too low."}, "notes": ["The layer's values leave out spin–orbit coupling.", "The shortest contact between the crystal's layers is Te–Te.", "The layer was relaxed with about 14 Å of vacuum between its images, keeping its symmetry, and wasn't tested for distortions or unstable vibrations. Its cell is converged to about 0.3% by its stress, with any steps made between relaxations in fixed cells.", "The space group and the ground state are the bulk crystal's, as are the sizes of the errors in the later notes, though their warnings about the method hold for the layer too."], "caution": "Some of these results are doubtful; see the notes after them.", "values": {"exfoliation_energy_meV_per_Å2": 22.6, "exfoliation_energy_meV_per_atom": 86, "exfoliation_energy_from_a_better_stacking_meV_per_Å2": 22.8, "layer_band_gap_eV": 0.0, "layer_states_at_fermi_level_per_eV_per_atom": 0.29, "layer_band_overlap_eV": 0.13, "layer_work_function_eV": 4.78, "layer_magnetic_order": "none", "layer_thickness_between_outermost_nuclei_Å": 4.03, "layer_strain_when_freed_percent": {"least": -0.7, "greatest": -0.3}, "layer_spacing_in_the_crystal_Å": 7.04, "shortest_contact_between_layers_Å": 3.79}, "structure": {"free_layer": {"layer_group_in_its_standard_setting": "c2/m11", "cell": {"a": 3.63, "b": 9.555, "gamma": 100.95}, "columns": ["element", "x", "y", "height_Å"], "atoms": [["Ta", 0.3582, 0.7163, -0.091], ["Ta", 0.6418, 0.2837, 0.091], ["W", 0.0, 0.0, 0.0], ["Te", 0.892, 0.7841, -2.014], ["Te", 0.5491, 0.0982, -1.909], ["Te", 0.2214, 0.4428, -1.492], ["Te", 0.7786, 0.5572, 1.492], ["Te", 0.4509, 0.9018, 1.909], ["Te", 0.108, 0.2159, 2.014]], "relaxed_in": "r²SCAN+rVV10"}, "bulk_crystal": {"cell": {"a": 17.674, "b": 3.642, "c": 8.147, "beta": 112.52}, "sites": [["Ta", "4i", 0.357, 0, 0.7243], ["W", "2a", 0, 0, 0], ["Te", "4i", 0.1681, 0, 0.0533], ["Te", "4i", 0.1772, 0, 0.5605], ["Te", "4i", 0.4892, 0, 0.251]], "relaxed_in": "r²SCAN+rVV10", "starting_structure": "a guess, made by putting other elements into a known structure and scaling its cell"}}, "ground_state": {"method": "r²SCAN+rVV10", "program": "dft", "energy_above_hull_meV_per_atom": 34, "magnetic_order": "none"}, "notes_on_the_results": {"notes": ["By an estimate from runs of rigid layers, the crystal would gain 0.2 meV/Å² by sliding its layers to another stacking.", "The layer's bands overlap only slightly, and the method makes gaps too narrow, so the real layer may have one."]}, "run_times": {"this_property": ["r²SCAN+rVV10 single point, 15 runs (9 atoms): from 14 s (90 k-points, cell with vacuum) to 1.9 min (900 k-points) on 16 vCPUs (Intel Xeon), summing to 14 min.", "r²SCAN+rVV10 relaxation in a fixed cell, 4 runs (9 atoms, 90 k-points, cell with vacuum): from 27 s (6 steps) to 45 s (5 steps) on 16 vCPUs (Intel Xeon), summing to 2.4 min.", "r²SCAN+rVV10 single point with band energies, 3 runs (9 atoms, 90 k-points, cell with vacuum): from 21 s (bands at 20 k-points) to 32 s (bands at 60 k-points) on 16 vCPUs (Intel Xeon), summing to 75 s.", "Together these used 4.8 vCPU-hours."]}}